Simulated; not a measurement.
{"formula": "Sr2TaVO6", "space_group": "I4/m", "property": "magnetic ordering temperature, exchange couplings and magnons", "method": {"name": "r²SCAN linear response, with a classical Monte Carlo", "program": "The DFT code and UppASD 6.0.2", "known_error": "On insulators it came within a fifth of the measured ordering temperature for 10 of 16 in our first test, but within a quarter for only 3 of 11 in a second, where it gave 0.5 to 5 times the measured one."}, "notes": ["The spins are turned slightly, with all the electrons free to relax, and the energy is mapped on E = −Σ J e·e over pairs of unit vectors, so a positive J favours parallel spins.", "The magnons are from linear spin-wave theory without anisotropy.", "The response is on a k-mesh of 96 points, with 212 empty bands and a smearing of 0.05 eV.", "The response leaves out the U with which the crystal was relaxed.", "The Curie–Weiss temperature is much rougher than an ordering temperature, and can have the wrong sign where couplings compete.", "A coupling's neighbours are the number of such pairs that an atom of its first site has, on average.", "With the same couplings, quantum spins S would have mean-field and Curie–Weiss temperatures (S + 1)/S times as large as these classical ones.", "The values leave out spin–orbit coupling.", "The remaining notes are on the crystal's structure and ground state.", "In our tests on oxides, the gap in r²SCAN with a U missed measured ones by 0.5 eV on average, and was about as often too wide as too narrow.", "r²SCAN+U can choose the wrong magnetic order, or give one to a crystal that really has none.", "With a U, an order of the d orbitals can distort a crystal far more than it really does."], "caution": "Some of these results are doubtful; see the notes after them.", "values": {"neel_temperature_K": 118, "mean_field_temperature_K": 155, "curie_weiss_temperature_K": -164, "model_keeps_the_order": true, "magnon_bandwidth_meV": 43, "fastest_magnon_speed_km_per_s": 26, "slowest_magnon_speed_km_per_s": 17, "mean_spins_with_what_they_induce_μB": {"V": 1.93}, "chief_couplings": [{"pair": "V–V", "distance_Å": 5.55, "neighbours": 4, "spins": "parallel", "J_meV": -0.04}, {"pair": "V–V", "distance_Å": 5.64, "neighbours": 8, "spins": "opposed", "J_meV": -5.16}, {"pair": "V–V", "distance_Å": 7.85, "neighbours": 4, "spins": "parallel", "J_meV": -0.21}]}, "structure": {"cell": {"a": 5.548, "c": 8.092}, "sites": [["Sr", "4d", 0, 0.5, 0.25], ["Ta", "2a", 0, 0, 0], ["V", "2b", 0, 0, 0.5], ["O", "4e", 0, 0, 0.2447], ["O", "8h", 0.2141, 0.2861, 0]], "relaxed_in": "r²SCAN+U (U = 1 eV on V)", "starting_structure": "a calculated one from the Materials Project"}, "ground_state": {"method": "r²SCAN+U", "program": "dft", "energy_above_hull_meV_per_atom": 0, "magnetic_order": "antiferromagnetic"}, "notes_on_the_results": {"notes": ["In this calculation it is an insulator, with a gap of 0.11 eV. That is judged on a k-mesh, between whose points so narrow a gap may close.", "All of one atom's couplings add up to: V +40.2 meV. In such a sum each counts as positive where it favours this order. The model fades them out between 7 and 14 Å, and each sum is of the faded ones, though the chief couplings are given whole. In the model, parallel spins lie 41 meV per spin above this order, with the structure held.", "In the model this order is stable against every small turn, so no spiral, canting or other order lies lower.", "In our tests this response put near neighbours' couplings up to about 4 meV too far in favour of the order that it started from. With couplings as weak as these, that can decide whether the order is stable, and raise its temperature and its magnons' energies and speeds.", "The remaining notes are on the crystal's structure and ground state.", "The crystal's relaxation began in space group I4/mmm with 10 atoms in the primitive cell, and didn't keep that symmetry."]}, "run_times": {"this_property": ["r²SCAN single point (20 atoms, 64 k-points, spin-polarised, light settings): 13 s on 16 vCPUs (AMD EPYC).", "r²SCAN single point with exchange couplings (20 atoms, 96 k-points, spin-polarised): 12 min on 16 vCPUs (Intel Xeon).", "UppASD, classical Heisenberg Monte Carlo temperature scan with the model's ground state and spin waves (2 spins and 86 couplings per cell, supercells of some thousands of spins): 24 s on 16 vCPUs (AMD EPYC).", "Together these used 3.4 vCPU-hours."]}}